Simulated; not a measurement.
{"formula": "Sc5Ni2Au", "space_group": "I4/mcm", "property": "Mössbauer parameters", "of": {"nucleus": "197Au"}, "method": {"name": "r²SCAN", "program": "dft", "known_error": "Those of linear gold(I) were 11 to 38% too small, and those of square-planar gold(III) up to 1.9 mm/s off, most of all where the measured one is near zero. These runs use the DFT code's usual PAW data, as the ground state did."}, "notes": ["The hyperfine field rests on the calculated magnetic order, leaves out its orbital and dipolar parts, which can be as large, and isn't given as a value. It has hardly been tested at this nucleus, and may be several times off.", "Spin–orbit coupling is left out, which can move the gradients at and beside Au. In our tests it moved some heavy elements' by next to nothing, and Bi's in Bi₂Se₃ by over half.", "The gradients are those of the magnetic state, whose order, uneven filling of the orbitals or slight distortion can give a site a gradient or an asymmetry that the structure's symmetry forbids.", "The line was fitted to shifts from −1.47 to +2.45 mm/s, so one outside that range may be further off."], "caution": "The crystal's structure or ground state is in some doubt; see the notes after the results.", "values": {"sites": {"Au": {"isomer_shift_mm_per_s": null, "quadrupole_splitting_mm_per_s": 0.7, "Vzz_1e21_V_per_m2": 6.58, "asymmetry": 0, "Vzz_axis": "along c (towards a neighbouring Sc)", "contact_hyperfine_field_T": null}}}, "structure": {"cell": {"a": 7.139, "c": 11.95}, "sites": [["Sc", "4c", 0, 0, 0], ["Sc", "16l", 0.161, 0.661, 0.1391], ["Ni", "8h", 0.3713, 0.8713, 0], ["Au", "4a", 0, 0, 0.25]], "relaxed_in": "r²SCAN", "starting_structure": "a calculated one from the Alexandria database"}, "ground_state": {"method": "r²SCAN", "program": "dft", "energy_above_hull_meV_per_atom": 24, "magnetic_order": "ferromagnetic"}, "notes_on_the_results": {"notes": ["The parameters are for atoms at rest. Velocities are for the γ ray of 77.3 keV. The splitting has the sign of eQVzz, for the ground level's tabulated quadrupole moment Q of +547 mb (Stone, IAEA, INDC(NDS)-0833, 2021).", "At Au the isomer shift comes out as +6.23 mm/s.", "At Au the calculation gives a contact hyperfine field of −4.1 T, counted as positive along the crystal's net spin moment.", "By Löwdin's projections in the DFT code, Au's d orbitals hold 9.57 electrons, and dxy + dx²−y² − (dxz + dyz)/2 − dz² is +0.01, with z along the axis of Vzz. These counts move charge from anions to cations, so they compare only between sites with like neighbours, and to about 0.03 electron. A positive imbalance makes Vzz more positive, but uneven p orbitals, which aren't counted, often outweigh it.", "The isomer shift is against a source in Pt, from the density at the nucleus by a straight line that is fitted to the measured shifts of 12 sites. It misses those by nearly a fifth of their range, so the shift isn't given as a value.", "The remaining notes are on the crystal's structure and ground state.", "DFT often gives a metal weak moments that the real one lacks, so this one's may not be real."]}, "run_times": {"this_property": ["r²SCAN single point with electric field gradients (16 atoms, 9×9×9 k-mesh, spin-polarised): 2.6 min on 16 vCPUs (Intel Xeon).", "r²SCAN single point with electric field gradients on a coarser k-mesh as a check (16 atoms, 7×7×7 k-mesh, spin-polarised): 3.0 min on 4 vCPUs (Intel Xeon).", "r²SCAN single point (16 atoms, 8×8×8 k-mesh, spin-polarised): 90 s on 16 vCPUs (AMD EPYC).", "Together these used 78 vCPU-minutes."]}}